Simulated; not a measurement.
{"formula": "Ba2AlMoO6", "space_group": "I4/mmm", "property": "Bader charges", "method": {"name": "r²SCAN+U (U = 2.7 eV on Mo), with Bader's analysis of the density", "program": "our DFT code", "known_error": "In our tests on over 100 crystals, our DFT code's and VASP's mean charges of an element differed by 0.01 e in the median, and by about 0.3 e at most, in perchlorates, where our DFT code's match a calculation with all the electrons."}, "notes": ["Sites are numbered by element in the order of the structure's list, and are given only where an element's atoms differ by 0.05 e or more.", "A Bader charge is not an oxidation state: in a salt it's usually smaller, and in an alloy it also counts how the atoms share the space.", "Our own script averages the atoms' charges, and gives any maximum of the density on a bond between two like atoms of a non-metal or metalloid to those atoms.", "The remaining notes are on the crystal's structure and ground state.", "The gap in r²SCAN+U may be too narrow, but a U on Mo or W can also open a gap in a crystal that is really a metal.", "r²SCAN+U can choose the wrong magnetic order, or give one to a crystal that really has none.", "A U can give moments to a compound with one d electron that really has none, as it does the metal SrVO₃, and VO₂, whose ions really pair."], "values": {"mean_charges_e": {"Ba": 1.57, "Al": 2.59, "Mo": 2.59, "O": -1.39}, "charges_of_unlike_sites_e": {"O1": -1.33, "O2": -1.42}, "mean_basin_volumes_Å3": {"Ba": 19.8, "Al": 3.4, "Mo": 9.3, "O": 12.2}}, "structure": {"cell": {"a": 5.653, "c": 7.846}, "sites": [["Ba", "4d", 0, 0.5, 0.25], ["Al", "2a", 0, 0, 0], ["Mo", "2b", 0, 0, 0.5], ["O", "4e", 0, 0, 0.2555], ["O", "8h", 0.2443, 0.2443, 0]], "relaxed_in": "r²SCAN+U (U = 2.7 eV on Mo)", "starting_structure": "a calculated one from the Alexandria database"}, "ground_state": {"method": "r²SCAN+U", "program": "our DFT code", "energy_above_hull_meV_per_atom": 59, "magnetic_order": "antiferromagnetic"}, "run_times": {"this_property": ["Our DFT code, r²SCAN+U single point with Bader charges (20 atoms, 192 k-points, spin-polarised): 37 s on 16 vCPUs (AMD EPYC)."]}}